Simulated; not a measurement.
{"formula": "KMgAuSe2", "space_group": "Cmme", "property": "refractive index and optical absorption", "method": {"name": "r²SCAN+rVV10 by independent particles, moved to HSE06's gap, without excitons, local fields, phonons or spin–orbit coupling", "program": "dft", "known_error": "In our tests on 54 crystals with direct gaps over 1.2 eV, it missed the refractive index measured below the gap by 3% on average, while Abbe numbers were about a quarter too high, and absorption near the edge was often only half the measured."}, "notes": ["If p, d or f levels of Au form a band edge, spin–orbit coupling mixes them, which can brighten a weak or forbidden transition, though not one that parity forbids, and can shrink the spread between polarisations.", "The onsets share the error of HSE06's gap. In our tests on 150 semiconductors to which it gave 1 to 4 eV, HSE06 missed the measured gap by 0.3 eV on average, and was up to about 1 eV too narrow in ionic ones.", "Coordinates of k are in the reciprocal axes of the conventional cell.", "The remaining notes are on the crystal's structure and ground state.", "The gap in r²SCAN+rVV10 is typically 20 to 30% too narrow, by our tests.", "With spin–orbit coupling a gap in r²SCAN+rVV10 is usually too narrow, so it needn't be nearer the real one than the gap without."], "caution": "Some of these results are doubtful; see the notes after them.", "values": {"refractive_index_at_long_wavelengths": 2.31, "electronic_permittivity": 5.32, "refractive_index_at_589_nm": 2.45, "refractive_index_at_589_nm_by_polarisation": {"along a": 2.43, "along b": 2.45, "along c": 2.47}, "birefringence_at_long_wavelengths": 0.06, "birefringence_at_589_nm": 0.037, "abbe_number": 12, "onset_of_direct_absorption_at_1_per_μm_eV": 3.1, "onset_above_band_gap_eV": 0.25, "onset_of_direct_absorption_at_10_per_μm_eV": 3.67, "direct_absorption_at_589_nm_per_μm": 0, "efficiency_of_an_ideal_solar_cell_0.5_μm_thick_by_direct_absorption_percent": 3.8}, "structure": {"cell": {"a": 6.426, "b": 14.112, "c": 5.847}, "sites": [["K", "4g", 0, 0.25, 0.2842], ["Mg", "4a", 0.25, 0, 0], ["Au", "4d", 0, 0, 0.5], ["Se", "8m", 0, 0.1198, 0.7985]], "relaxed_in": "r²SCAN+rVV10", "starting_structure": "a calculated one, made by putting other elements into a structure from the Materials Project or the Crystallography Open Database and relaxing it with the learned potential PET-OMat"}, "ground_state": {"method": "r²SCAN+rVV10", "program": "dft", "energy_above_hull_meV_per_atom": 16, "magnetic_order": "none"}, "notes_on_the_results": {"notes": ["Every transition is moved up by 0.49 eV, which makes the least direct gap 2.89 eV, as in HSE06. The band gap in HSE06 is 2.85 eV, and without phonons nothing is absorbed between the two.", "The transition across r²SCAN+rVV10's least direct gap, at a point near k = (0, 0, 0.09), is weak: its Kane energy 2|p|²/m is 0.14 eV, as a mean over polarisations (0.00 along a, 0.43 along b and 0.00 along c). The first transition at that point whose mean Kane energy is 1 eV or more lies 0.71 eV higher.", "Some polarisation reaches 1 per μm at 3.01 eV, and at 3.18 eV all of them do, a spread of 0.16 eV. By axis, it is first reached at 3.17 eV along a, 3.18 eV along b and 3.01 eV along c.", "Up to 10 eV, the mean ε₂, smoothed by 0.1 eV, has peaks of 8.0 at 4.6 eV and 8.5 at 5.7 eV.", "Sunlight (AM1.5G) offers 2.7 mA/cm² above the band gap of 2.85 eV, of which a film 500 nm thick on a mirror, with no reflection at its front, absorbs 1.6. With only the radiative loss of a perfect absorber with that gap, a film's efficiency would be 3.8%.", "Spin–orbit coupling, which is left out, narrows the least direct gap by 0.15 eV, and may move the onsets by as much. The Abbe number would be lower, with the edge so near to blue light."]}, "run_times": {"this_property": ["HSE06 single point with band energies (10 atoms, 36 k-points, bands at 4 k-points): 15 s on 16 vCPUs (Intel Xeon).", "r²SCAN+rVV10 single point with independent-particle optics (10 atoms, 64 k-points, 32-point k-mesh for the optics, 119 bands, k·p interpolation between the k-points): 84 s on 4 vCPUs (Intel Xeon).", "r²SCAN+rVV10 single point with independent-particle optics (10 atoms, 64 k-points, 1 k-point for the optics, 19 empty bands): 32 s on 4 vCPUs (Intel Xeon).", "Together these used 12 vCPU-minutes."]}}